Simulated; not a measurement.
{"formula": "GaAl3Sb4", "space_group": "P-43m", "property": "point defect", "of": {"defect": "Sb vacancy"}, "method": {"name": "DD-RSH-CAM supercell at one k-point, with the atoms held where r²SCAN+rVV10 left them after a search in PBEsol, and corrected for its size", "program": "Our DFT code for the hybrid's energies, with VASP 6.6.1 for the search and the defect's orbitals, our DFT code for the band gap and the permittivities, and pydefect 0.10.1 for the correction", "known_error": "Seven anion vacancies' levels were 0.2 eV from measured ones on average. Those checks against measurement, and any on this hybrid's levels in the notes, took its energies from VASP, and weren't repeated with our DFT code's, which are used here."}, "notes": ["Charges from +3 to −3 were calculated, in a supercell of 48 atoms whose images lie 10.6 Å apart. There, at one mean-value k-point, away from Γ, VASP relaxed 19 defect structures with PBEsol, and then, with r²SCAN+rVV10, the best at each charge that the defect held. A relaxation stops, often at its first step in the second functional, once it is predicted to gain under 4 meV more in the first or 8 meV in the second, and that gain is counted. One that runs out of steps may have up to 50 meV left. The size correction (after Kumagai and Oba) uses a static permittivity of 12.5.", "The remaining notes are on the crystal's structure and ground state.", "Without spin–orbit coupling, a narrow gap in r²SCAN+rVV10 of a compound of Sb, Te, Hg or Tl can be too wide as well as too narrow.", "With spin–orbit coupling a gap in r²SCAN+rVV10 is usually too narrow, so it needn't be nearer the real one than the gap without."], "values": {"host_band_gap_eV": 1.23, "stable_charges": [1, -1], "transition_levels": [{"charges": "+1/-1", "above_valence_band_eV": 0.54, "below_conduction_band_eV": 0.69}]}, "structure": {"cell": {"a": 6.146}, "sites": [["Ga", "1a", 0, 0, 0], ["Al", "3c", 0, 0.5, 0.5], ["Sb", "4e", 0.2494, 0.2494, 0.2494]], "relaxed_in": "r²SCAN+rVV10", "starting_structure": "an ordered model of a disordered alloy, made by putting other elements into a structure from the Materials Project or the Crystallography Open Database and relaxing it with the learned potential PET-OMat"}, "ground_state": {"method": "r²SCAN+rVV10", "program": "our DFT code", "energy_above_hull_meV_per_atom": 2, "magnetic_order": "none"}, "notes_on_the_results": {"notes": ["VASP then ran DD-RSH-CAM on seven of the defect's structures and on the perfect cell, with the atoms held. Those are the states that were stable in r²SCAN or might become so, and the hybrid hasn't tested any other charge. The valence-band top is the perfect cell's highest level, moved by r²SCAN's step from its k-point to the true top, and the gap of 1.2 eV is DD-RSH-CAM's by our DFT code. These values leave out spin–orbit coupling, which narrows the ground state's gap by 0.21 eV. DD-RSH-CAM's share of exact exchange falls from 100% at short range to 9% at long range, which is the inverse of the crystal's electronic permittivity, and is half way between at 0.4 Å. Our DFT code then ran each of VASP's DD-RSH-CAM supercells again, with its own PAW files, starting from VASP's spins, and sought no other spin. The hybrid's energies and forces, the potentials for its size corrections and the perfect cell's levels are all our DFT code's. VASP's runs give only the shapes and heights of the defect's orbitals, which decide whether a state counts, and the atoms' shares of the spin.", "As the Fermi level rises through the gap, the defect's charge goes from +1 to −1. (+1/−1) lies 0.54 eV above the valence-band top and 0.69 eV below the conduction-band bottom. It takes more than one electron at once (negative U), and there the charge 0 lies 0.17 eV higher.", "Counting from the valence-band top, the study from r²SCAN+rVV10's energies, in HSE06's gap of 1.1 eV, has (+1/−1) at 0.48 eV. That puts (+1/−1) 0.65 eV below HSE06's conduction-band bottom.", "At a charge of +1, its nearest Ga (at first 2.65 Å away) moves about 0.5 Å outwards, and its 3 nearest Al (at first 2.66 Å away) move by up to 0.5 Å outwards and 0.6 Å inwards. At a charge of −1, its nearest Ga (at first 2.65 Å away) moves about 0.55 Å inwards, and its 3 nearest Al (at first 2.66 Å away) move about 0.5 Å inwards."]}, "run_times": {"this_property": ["Our DFT code, r²SCAN DFPT permittivity and Born charges with their ground state (8 atoms, 5×5×5 k-mesh, 7×7×7 k-mesh for the density and further k-points of its own for the field's response): 25 s on 16 vCPUs (AMD EPYC).", "Our DFT code, RPA@r²SCAN dielectric matrix at one q-point with its ground state (8 atoms, 4 k-points, 968 empty bands, 150 eV screening cutoff): 12 s on 16 vCPUs (AMD EPYC).", "Our DFT code, DD-RSH-CAM single point (8 atoms, 54 k-points): 22 s on 16 vCPUs (AMD EPYC).", "Our DFT code, r²SCAN single point, 2 runs (8 atoms): 5 s (54 k-points) and 8 s (256 k-points) on 4 vCPUs (AMD EPYC).", "Our DFT code, r²SCAN single point with band energies, 3 runs (8 atoms, 5×5×5 k-mesh): from 6 s (bands at 4 k-points) to 11 s (bands at 36 k-points) on 4 vCPUs (AMD EPYC), summing to 23 s.", "Our DFT code, HSE06 single point (8 atoms, 54 k-points): 17 s on 16 vCPUs (AMD EPYC).", "Our DFT code, r²SCAN DFPT Γ-point phonons, permittivity and Born charges with their ground state (8 atoms, 5×5×5 k-mesh, 7×7×7 k-mesh for the density and further k-points of its own for the field's response): 27 s on 16 vCPUs (AMD EPYC).", "pydefect, finite-size charge corrections, 34 runs: 2 to 5 s each on 4 vCPUs (AMD EPYC), summing to 79 s.", "Our DFT code, DD-RSH-CAM single point of a supercell, 8 runs (1 k-point): from 2.7 min (47 atoms, spin-polarised) to 5.7 min (47 atoms) on 4 vCPUs (Intel Xeon), summing to 31 min.", "Its runs, timed or not, include those on the perfect crystal, and the semilocal search for the defect's structures."]}}